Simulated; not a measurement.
{"formula": "PrEr3S6", "space_group": "P2_1/m", "property": "dielectric response", "method": {"name": "r²SCAN perturbation theory, at 0 K", "program": "our DFT code", "known_error": "In our tests against measurements, in r²SCAN, electronic permittivities of main-group and closed-shell compounds were typically 4% too high (65 crystals), and static ones under 20 were 4% off (85, mostly measured at room temperature), but no tested crystal had 4f in the core without being an oxide."}, "notes": ["In our tests on crystals that have gaps under 1.5 eV and no Pb or Bi, the electronic permittivity was up to 40% off.", "The indices and the reflectance, at normal incidence, hold well below the gap and above the vibrations, and the polarisability is by Clausius and Mossotti's relation. A single permittivity is a mean over directions, and the single index and the reflectance follow from the mean electronic permittivity. The principal indices are listed lowest first, and the birefringence is their spread.", "Tensors have x along a and y in the plane of a and b, and a Born tensor is that of the atom at its site's listed position, with a row for each direction of the field. An element's sites are numbered in the structure's order.", "The listed frequencies are harmonic, at Γ and transverse, with each degenerate set given once. Stability away from Γ wasn't calculated.", "The remaining notes are on the crystal's structure and ground state.", "Pr and Er are calculated as trivalent, with their 4f electrons held in the core, so those moments and levels are left out. Their PAW files are pslibrary's, regenerated with an added f projector that was set by agreement with VASP.", "The gap in r²SCAN is typically 20 to 30% too narrow, by our tests."], "caution": "Some of these results are doubtful; see the notes after them.", "structure": {"cell": {"a": 11.01, "b": 3.964, "c": 11.282, "beta": 108.86}, "sites": [["Pr", "2e", 0.0501, 0.25, 0.1959], ["Er", "2e", 0.1616, 0.25, 0.5874], ["Er", "2e", 0.4428, 0.25, 0.3331], ["Er", "2e", 0.6795, 0.25, 0.0017], ["S", "2e", 0.1202, 0.25, 0.9637], ["S", "2e", 0.3938, 0.25, 0.5575], ["S", "2e", 0.4778, 0.25, 0.1115], ["S", "2e", 0.7321, 0.25, 0.7711], ["S", "2e", 0.8017, 0.25, 0.2514], ["S", "2e", 0.9181, 0.25, 0.5922]], "relaxed_in": "r²SCAN", "starting_structure": "a calculated one from the Materials Project"}, "values": {"static_permittivity": 15.4, "electronic_permittivity": 6.34, "ionic_permittivity": 9.08, "refractive_index": 2.52, "principal_refractive_indices": [2.494, 2.53, 2.533], "birefringence": 0.039, "reflectance_below_the_gap": 0.186, "electronic_polarisability_Å3_per_formula_unit": 35.6, "static_permittivity_tensor": [[14.3, 0, 0.2], [0, 16.7, 0], [0.2, 0, 15.3]], "electronic_permittivity_tensor": [[6.23, 0, -0.05], [0, 6.4, 0], [-0.05, 0, 6.4]], "born_charges_e": [{"site": "Pr", "mean": 3.89, "tensor": [[3.77, 0, -0.15], [0, 4.02, 0], [-0.32, 0, 3.88]]}, {"site": "Er1", "mean": 3.9, "tensor": [[3.86, 0, -0.28], [0, 4.32, 0], [-0.09, 0, 3.51]]}, {"site": "Er2", "mean": 3.95, "tensor": [[3.09, 0, 0.34], [0, 4.19, 0], [0.1, 0, 4.55]]}, {"site": "Er3", "mean": 3.75, "tensor": [[3.9, 0, 0.09], [0, 3.63, 0], [0.39, 0, 3.72]]}, {"site": "S1", "mean": -2.54, "tensor": [[-2.33, 0, -0.32], [0, -2.97, 0], [-0.34, 0, -2.31]]}, {"site": "S2", "mean": -2.69, "tensor": [[-3.18, 0, -0.04], [0, -2.39, 0], [-0.01, 0, -2.49]]}, {"site": "S3", "mean": -2.48, "tensor": [[-2.57, 0, 0.41], [0, -2.3, 0], [0.24, 0, -2.56]]}, {"site": "S4", "mean": -2.62, "tensor": [[-2.75, 0, -0.44], [0, -3.03, 0], [-0.23, 0, -2.08]]}, {"site": "S5", "mean": -2.55, "tensor": [[-1.85, 0, 0.21], [0, -2.56, 0], [0.24, 0, -3.24]]}, {"site": "S6", "mean": -2.61, "tensor": [[-1.94, 0, 0.19], [0, -2.92, 0], [0.02, 0, -2.98]]}], "infrared_active_frequencies_cm-1": [44, 59, 65, 70, 78, 98, 118, 127, 135, 178, 182, 188, 189, 204, 204, 209, 221, 226, 230, 233, 250, 251, 280, 288, 299, 308, 335], "permittivity_that_each_adds": [0.0, 0.0, 0.03, 0.0, 0.01, 0.02, 0.14, 0.01, 0.06, 1.29, 1.48, 2.75, 0.45, 0.42, 0.06, 0.91, 0.1, 0.59, 0.0, 0.43, 0.08, 0.09, 0.01, 0.01, 0.01, 0.07, 0.07], "other_optical_frequencies_cm-1": [62, 62, 67, 71, 72, 82, 82, 101, 113, 126, 128, 151, 175, 198, 203, 215, 216, 220, 221, 228, 237, 246, 248, 251, 256, 266, 294, 305, 336, 347], "highest_polar_longitudinal_frequency_cm-1": 352}, "ground_state": {"method": "r²SCAN", "program": "our DFT code", "energy_above_hull_meV_per_atom": 0, "magnetic_order_without_4f_moments": "none"}, "notes_on_the_results": {"notes": ["The least direct gap is only 1.31 eV in r²SCAN, whose gaps are usually too narrow, so the electronic permittivity and the figures that grow with it may be too large. In our tests r²SCAN's ε∞ was 7% above measurement in GaAs, but 29% in Cu₂O, whose band edge has d states.", "Of the 9.08 that the ions add to the mean permittivity, 2.75 comes from the vibration at 188 cm⁻¹ (kinetic energy 81% S and 11% Er), 1.48 from that at 182 cm⁻¹ (81% S and 11% Pr) and 1.29 from that at 178 cm⁻¹ (81% S and 12% Er). The lowest vibration that adds 0.1 or more is at 118 cm⁻¹ (79% Er and 12% Pr), and adds 0.14. The polar vibrations' mean frequency, weighted by what each adds and taken over inverse squares, is 191 cm⁻¹. That leaves out those under 118 cm⁻¹, which together add only 0.06.", "The lowest optical vibration's kinetic energy is 80% Er and 18% S, and the highest one's 95% S.", "The structure's symmetry forbids piezoelectricity."]}, "run_times": {"this_property": ["Our DFT code, r²SCAN DFPT Γ-point phonons, permittivity and Born charges with their ground state (20 atoms, 48 k-points, 336-point k-mesh for the field's response in a reduced basis): 18 min on 16 vCPUs (AMD EPYC)."]}}